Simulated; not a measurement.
{"formula": "BaIn2Sb2", "space_group": "P6_3/mmc", "property": "plasma frequency and Fermi velocity", "method": {"name": "r²SCAN+rVV10", "program": "The DFT code and BoltzTraP2 26.3.1", "known_error": "In our tests on 28 metals, its plasma frequencies missed the measured ones by 13% in the median and were mostly too high, most of all in the magnets Fe and FeSn, at 1.7 and 2.6 times the measured."}, "notes": ["The remaining notes are on the crystal's structure and ground state.", "The ground state's two gaps alone don't show whether spin–orbit coupling has inverted the bands."], "caution": "Some of these results are doubtful; see the notes after them.", "structure": {"cell": {"a": 4.61, "c": 19.187}, "sites": [["Ba", "2a", 0, 0, 0], ["In", "4f", "1/3", "2/3", 0.1773], ["Sb", "4f", "1/3", "2/3", 0.6172]], "relaxed_in": "r²SCAN+rVV10", "starting_structure": "a calculated one, made by putting other elements into a structure from the Materials Project or the Crystallography Open Database and relaxing it with the learned potential PET-OMat"}, "values": {"plasma_frequency_eV": null, "rms_fermi_velocity_1e5_m_per_s": null, "resistivity_times_mean_free_path_1e-16_ohm_m2": null}, "ground_state": {"method": "r²SCAN+rVV10", "program": "dft", "energy_above_hull_meV_per_atom": 0, "magnetic_order": "none"}, "notes_on_the_results": {"notes": ["BoltzTraP2 interpolated the bands from 12402 irreducible k-points. The sums over the Fermi surface are at 300 K, without spin–orbit coupling. The plasma frequency is Drude's, unscreened. All electrons are taken to have one mean free path λ, which isn't calculated. Correlations that make electrons heavier are left out. The figures below failed a check, so they are only a guide, and aren't given as values.", "The plasma frequency is 0.13 eV in the ab plane and 0.29 along c, with a root mean square of 0.20. The root-mean-square velocity is 6.00 × 10⁵ m/s. On their own k-mesh, these sums have 0.001 states per eV and atom at the Fermi level.", "The resistivity times λ is 17000 × 10⁻¹⁶ Ω m² in the ab plane and 4000 along c, with a harmonic mean of 8200. A product of over 999 isn't given as a value, since it is only rough, and the k-mesh's noise can make it far too low.", "With under 0.02 states per eV and atom at the Fermi level the sums are unsure, since the k-meshes may miss or misjudge such small pockets of carriers. The valence and conduction bands overlap by next to nothing, if at all, so the number of carriers depends strongly on the temperature.", "These figures aren't quite converged: between the two densest k-meshes that were used, the lowest, the middle and the highest plasma frequency differ by 0.01, 0.01 and 0.01 eV, and their root mean square by 4%.", "A plasma frequency under 0.2 eV may be mostly the k-mesh's noise.", "The remaining notes are on the crystal's structure and ground state.", "The ground state's bands, in r²SCAN+rVV10, touch or overlap only slightly, and that functional can close a real gap."]}, "run_times": {"this_property": ["r²SCAN+rVV10 single point with band energies (10 atoms, 98 k-points, bands at 28 k-points): 16 s on 4 vCPUs (AMD EPYC).", "r²SCAN+rVV10 single point with band energies, 22 runs (10 atoms, 98 k-points): from 11 s (bands at 72 k-points) to 96 s (bands at 2,156 k-points) on 16 vCPUs (AMD EPYC), summing to 17 min.", "BoltzTraP2, band interpolation and Boltzmann transport, 6 runs (10 atoms, 3 bands): from 2 s (28 irreducible k-points) to 52 s (2,400 irreducible k-points) on 4 vCPUs (AMD EPYC), summing to 68 s.", "BoltzTraP2, band interpolation and Boltzmann transport, 2 runs (10 atoms, 3 bands): 4.1 min (6,468 irreducible k-points) and 25 min (12,402 irreducible k-points) on 32 vCPUs (AMD EPYC).", "Together these used 20 vCPU-hours."]}}